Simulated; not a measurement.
{"formula": "YCrSeO6", "space_group": "P-31c", "property": "electronic permittivity and Born charges", "method": {"name": "HSE06 perturbation theory, with the ions held, on the structure from r²SCAN+U (U = 1 eV on Cr), in its magnetic order and averaged over that order's domains", "program": "dft", "known_error": "In our tests of HSE06 on 15 magnetic insulators, beside four in which it gave no value or didn't finish, the electronic permittivity was typically 6% from the measured one, and no crystal's mean error was much over 10%, except in two compounds of Eu, whose values were 20 and 51% too high."}, "notes": ["The indices and the reflectance, at normal incidence, hold well below the gap and above the vibrations, and the polarisability is by Clausius and Mossotti's relation. A single permittivity is a mean over directions, and the single index and the reflectance follow from the mean electronic permittivity. The principal indices are listed lowest first, and the birefringence is their spread.", "Tensors have x along a and y in the plane of a and b, and a Born tensor is that of the atom at its site's listed position, with a row for each direction of the field.", "The structure's stability wasn't tested in HSE06.", "The remaining notes are on the crystal's structure and ground state.", "In our tests on oxides, the gap in r²SCAN with a U missed measured ones by 0.5 eV on average, and was about as often too wide as too narrow.", "r²SCAN+U can choose the wrong magnetic order, or give one to a crystal that really has none."], "structure": {"cell": {"a": 4.969, "c": 9.638}, "sites": [["Y", "2b", 0, 0, 0], ["Cr", "2c", "1/3", "2/3", 0.25], ["Se", "2d", "2/3", "1/3", 0.25], ["O", "12i", 0.0249, 0.3788, 0.6437]], "relaxed_in": "r²SCAN+U (U = 1 eV on Cr)", "starting_structure": "a calculated one from the Open Quantum Materials Database"}, "values": {"electronic_permittivity": 3.93, "refractive_index": 1.98, "principal_refractive_indices": [1.869, 2.037, 2.037], "birefringence": 0.168, "reflectance_below_the_gap": 0.109, "electronic_polarisability_Å3_per_formula_unit": 12.2, "electronic_permittivity_tensor": [[4.15, 0, 0], [0, 4.15, 0], [0, 0, 3.49]], "born_charges_e": [{"site": "Y", "mean": 4.29, "tensor": [[3.96, -0.17, 0], [0.17, 3.96, 0], [0, 0, 4.95]]}, {"site": "Cr", "mean": 2.89, "tensor": [[3.41, 0, 0], [0, 3.41, 0], [0, 0, 1.86]]}, {"site": "Se", "mean": 4.95, "tensor": [[5.47, 0, 0], [0, 5.47, 0], [0, 0, 3.92]]}, {"site": "O", "mean": -2.02, "tensor": [[-2.26, -0.26, 0.32], [-0.15, -2.03, -0.61], [0.29, -0.72, -1.79]]}]}, "ground_state": {"method": "r²SCAN+U", "program": "dft", "energy_above_hull_meV_per_atom": 39, "magnetic_order": "antiferromagnetic"}, "run_times": {"this_property": ["HSE06 single point (36 atoms, 12 k-points, spin-polarised): 79 s on 16 vCPUs (AMD EPYC).", "HSE06 DFPT permittivity and Born charges with their ground state (36 atoms, 12 k-points, further k-points of its own for the field's response, spin-polarised): 12 min on 32 vCPUs (AMD EPYC).", "Together these used 6.9 vCPU-hours."]}}